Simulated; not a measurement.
{"formula": "CuSe4S2Br2", "space_group": "P-1", "property": "altermagnetism and spin splitting", "method": {"name": "r²SCAN+rVV10", "program": "dft", "known_error": "Its classing of a given order agreed with a second analysis for all 137 antiferromagnets in our tests, so it is as sure as the calculated order and structure."}, "notes": ["The remaining notes are on the crystal's structure and ground state.", "r²SCAN binds monovalent Cu in halides too weakly against divalent Cu and the metal, by 0.3 to 0.5 eV for each Cu atom in our tests against measurement. So it makes the real CuCl, CuBr and CuI unstable, and halides with less Cu too stable.", "Without a U, the gap in r²SCAN+rVV10 of a compound with moments on an open d shell can be several times too narrow.", "r²SCAN+rVV10 can choose the wrong magnetic order, or give one to a crystal that really has none."], "caution": "The crystal's structure or ground state is in some doubt; see the notes after the results.", "values": {"is_altermagnet": false, "largest_spin_moment_within_a_sphere_μB": 0.4}, "structure": {"cell": {"a": 4.105, "b": 7.665, "c": 7.909, "alpha": 65.95, "beta": 87.22, "gamma": 83.97}, "sites": [["Cu", "1a", 0, 0, 0], ["Se", "2i", 0.1537, 0.2328, 0.4775], ["Se", "2i", 0.1634, 0.7208, 0.2792], ["S", "2i", 0.069, 0.5141, 0.7557], ["Br", "2i", 0.4351, 0.8636, 0.8565]], "relaxed_in": "r²SCAN+rVV10", "starting_structure": "a calculated one, made by putting other elements into a structure from the Materials Project or the Crystallography Open Database and relaxing it with the learned potential PET-OMat"}, "ground_state": {"method": "r²SCAN+rVV10", "program": "dft", "energy_above_hull_meV_per_atom": 33, "magnetic_order": "antiferromagnetic"}, "notes_on_the_results": {"notes": ["In the calculated order, spins are parallel out to 4.10 Å, and opposed in all of the Cu–Cu pairs at 7.66 Å and in none at 7.91 Å. The real crystal's pattern can be another.", "It isn't an altermagnet, since a translation takes one spin's atoms to the other's, which makes the two spins' bands the same at every k-point. None of the orders that were searched is one.", "The remaining notes are on the crystal's structure and ground state.", "The crystal's relaxation moved far from the starting structure."]}}